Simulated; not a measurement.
{"formula": "AuSi", "space_group": "C2/m", "property": "Mössbauer parameters", "of": {"nucleus": "197Au"}, "method": {"name": "r²SCAN", "program": "dft", "known_error": "Those of linear gold(I) were 11 to 38% too small, and those of square-planar gold(III) up to 1.9 mm/s off, most of all where the measured one is near zero."}, "notes": ["Spin–orbit coupling is left out, which can move the gradients at and beside Au. In our tests it moved some heavy elements' by next to nothing, and Bi's in Bi₂Se₃ by over half.", "The line was fitted to shifts from −1.47 to +2.45 mm/s, so one outside that range may be further off."], "values": {"sites": {"Au": {"isomer_shift_mm_per_s": null, "quadrupole_splitting_mm_per_s": 5.07, "Vzz_1e21_V_per_m2": 47.5, "asymmetry": 0.19, "Vzz_axis": "at 76° to its shortest bond (to Si)"}}}, "structure": {"cell": {"a": 7.151, "b": 4.702, "c": 4.847, "beta": 112.48}, "sites": [["Au", "4i", 0.2356, 0, 0.3294], ["Si", "4i", 0.3202, 0, 0.885]], "relaxed_in": "r²SCAN", "starting_structure": "a calculated one from the Alexandria database"}, "ground_state": {"method": "r²SCAN", "program": "dft", "energy_above_hull_meV_per_atom": 0, "magnetic_order": "none"}, "notes_on_the_results": {"notes": ["The parameters are for atoms at rest. Velocities are for the γ ray of 77.3 keV. The splitting has the sign of eQVzz, for the ground level's tabulated quadrupole moment Q of +547 mb (Stone, IAEA, INDC(NDS)-0833, 2021).", "At Au the isomer shift comes out as +3.71 mm/s.", "By Löwdin's projections in the DFT code, Au's d orbitals hold 9.58 electrons, and dxy + dx²−y² − (dxz + dyz)/2 − dz² is −0.22, with z along the axis of Vzz. These counts move charge from anions to cations, so they compare only between sites with like neighbours, and to about 0.03 electron. A positive imbalance makes Vzz more positive, but uneven p orbitals, which aren't counted, often outweigh it.", "The isomer shift is against a source in Pt, from the density at the nucleus by a straight line that is fitted to the measured shifts of 12 sites. It misses those by nearly a fifth of their range, so the shift isn't given as a value."]}, "run_times": {"this_property": ["r²SCAN single point with electric field gradients (4 atoms, 14,196 k-points): 46 s on 16 vCPUs (Intel Xeon).", "r²SCAN single point with electric field gradients on a coarser k-mesh as a check (4 atoms, 5,415 k-points): 83 s on 4 vCPUs (Intel Xeon).", "r²SCAN single point (4 atoms, 2,800 k-points): 12 s on 16 vCPUs (AMD EPYC).", "Together these used 21 vCPU-minutes."]}}